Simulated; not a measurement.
{"material": "amorphous Dy₀.₇Ta₀.₃O₁.₅₄N₀.₁₇ on GaAs", "family": "amorphous insulators on silicon, germanium and other cubic channels", "design": {"channel": "GaAs", "host": "Dy", "guest": "Ta", "share": 0.3, "nitrogen": 0.1}, "what": "one cell of amorphous Dy₀.₇Ta₀.₃O₁.₅₄N₀.₁₇", "formula": "Dy25Ta11N6O56", "method": "Quenched from the melt with the learned potential PET-MAD, which also gave the vibrations, and relaxed with its cell in r²SCAN (our DFT code). The gap with vibrations is from one snapshot, so its difference from the gap at rest is noisy. A gap is at Γ. It passes over one filled level for every 20 anions, and up to as many empty ones that are spread over fewer than ten atoms. The optical permittivity is from r²SCAN in VASP.", "check_against_measurements": {"summary": "This method failed its check, against internal photoemission from one group on 12 channels and photoemission from seven groups on silicon. Between channels, a change in the insulator's conduction edge over the channel's valence edge was 0.68 eV off (root mean square), where 0.5 was allowed and predicting no change gives 0.70. A change of insulator was 0.69 eV off for electrons, against 0.64, and 0.87 for holes, against 0.92. Without silica, both were about twice as far off as predicting no change. Against internal photoemission, the conduction edges of insulators other than silica lay 0.5 eV too low on silicon, on average, and 0.5 eV too high on germanium. Barriers for holes were 0.7 eV too high on average, and Al₂O₃'s and HfO₂'s on silicon 0.9 to 2.3 eV too high. Nine of the alloy channels weren't compared, SiGe among them. The channel's gap, which the barrier for electrons subtracts, is unchecked, as are the density, the permittivity and the bonds.", "properties": {}}, "known_limit": "Where our DFT code holds a lanthanide's 4f shell in the core, it uses pslibrary's PAW files with an added f projector. That projector was set by agreement with VASP, so a repeat in VASP isn't wholly independent.", "caveats": ["The learned potential treated Dy as Y. DFT has Dy with its 4f shell in the core, so the edges leave out any 4f levels.", "By our own rule, a cell is partly crystallised if its cations' strongest Bragg peak is over half a perfect crystal's. Glassy ones have 0.15 to 0.4 of it, and some lie between.", "The hybrid's gaps of these glasses can miss those of real films by about 2 eV either way. Silica's is 9.9 eV against a measured 8.9 (Afanas'ev and Stesmans, 2000)."], "quench_ps": 13.8, "partly_crystallised": false, "density_g_cm3": 8.056, "optical_permittivity_zz": 3.975, "gap_ev": {"r2scan": 3.768, "hse06": 4.686, "dielectric_dependent_pbe0": 5.45, "dielectric_dependent_pbe0_with_vibrations": 5.413}, "cations": {"Dy": {"anions_around": 6.6, "median_bond_angstrom": 2.322}, "Ta": {"anions_around": 5.273, "median_bond_angstrom": 1.948}}, "largest_force_left_ev_angstrom": 0.029, "structure_from_learned_potential": {"lattice_angstrom": [[11.387, 0.0, 0.0], [0.0, 11.387, 0.0], [0.0, 0.0, 11.387]], "sites_fractional": [["O", 0.7458, 0.0934, 0.3889], ["Ta", 0.0046, 0.9623, 0.7407], ["N", 0.911, 0.2617, 0.2756], ["O", 0.1386, 0.3432, 0.8691], ["Dy", 0.1553, 0.7601, 0.9672], ["Ta", 0.9036, 0.0985, 0.3174], ["N", 0.3564, 0.0294, 0.6163], ["Dy", 0.4822, 0.8845, 0.5265], ["O", 0.3502, 0.0465, 0.1631], ["O", 0.328, 0.2787, 0.747], ["Dy", 0.6136, 0.2388, 0.0332], ["O", 0.2108, 0.7709, 0.6847], ["O", 0.7269, 0.506, 0.6486], ["O", 0.1817, 0.8838, 0.3486], ["O", 0.7462, 0.8122, 0.9063], ["Dy", 0.5986, 0.7212, 0.2303], ["Dy", 0.8529, 0.4702, 0.2673], ["Dy", 0.5768, 0.4465, 0.7596], ["O", 0.7655, 0.6151, 0.1752], ["Dy", 0.7474, 0.9911, 0.032], ["O", 0.9469, 0.5553, 0.6925], ["O", 0.4052, 0.7692, 0.1957], ["Ta", 0.8628, 0.4022, 0.6211], ["Dy", 0.2887, 0.2642, 0.1883], ["N", 0.1239, 0.011, 0.6414], ["O", 0.8547, 0.9953, 0.6716], ["O", 0.0159, 0.3307, 0.6203], ["O", 0.9232, 0.0384, 0.1623], ["O", 0.4848, 0.2839, 0.1838], ["Ta", 0.5774, 0.4048, 0.2689], ["Ta", 0.1147, 0.5077, 0.1751], ["O", 0.3453, 0.2007, 0.3649], ["Dy", 0.0212, 0.8324, 0.2376], ["N", 0.9936, 0.4345, 0.0881], ["N", 0.7781, 0.2509, 0.6009], ["O", 0.9768, 0.7864, 0.7271], ["O", 0.0166, 0.5978, 0.272], ["O", 0.7314, 0.8361, 0.1407], ["O", 0.6068, 0.2795, 0.8472], ["Ta", 0.3021, 0.8928, 0.2307], ["Dy", 0.2284, 0.0567, 0.4633], ["Dy", 0.2281, 0.0423, 0.0053], ["Dy", 0.3743, 0.6405, 0.6847], ["O", 0.8628, 0.3515, 0.7943], ["O", 0.2041, 0.2435, 0.5366], ["O", 0.4452, 0.6991, 0.523], ["Ta", 0.7975, 0.7083, 0.0407], ["O", 0.6263, 0.8091, 0.399], ["Dy", 0.9759, 0.4674, 0.8919], ["Ta", 0.3027, 0.3535, 0.9052], ["O", 0.1459, 0.1872, 0.0877], ["O", 0.2757, 0.4216, 0.0642], ["O", 0.1963, 0.5498, 0.6199], ["O", 0.6689, 0.5069, 0.3688], ["O", 0.115, 0.6041, 0.8511], ["O", 0.5745, 0.6844, 0.0328], ["O", 0.0458, 0.1193, 0.4036], ["Dy", 0.7943, 0.6854, 0.7525], ["Dy", 0.7937, 0.166, 0.7941], ["O", 0.5752, 0.6469, 0.7667], ["O", 0.428, 0.8337, 0.7154], ["O", 0.2006, 0.6331, 0.1071], ["Dy", 0.9625, 0.2306, 0.0856], ["O", 0.7998, 0.1818, 0.9908], ["O", 0.1731, 0.3931, 0.2868], ["O", 0.4002, 0.9615, 0.3699], ["O", 0.6307, 0.0411, 0.8743], ["Dy", 0.1324, 0.2187, 0.7118], ["Ta", 0.2824, 0.931, 0.7272], ["O", 0.353, 0.0067, 0.8606], ["O", 0.3805, 0.2225, 0.9707], ["O", 0.6176, 0.0784, 0.1345], ["O", 0.1375, 0.9242, 0.8613], ["O", 0.8987, 0.4389, 0.4593], ["Ta", 0.0927, 0.6475, 0.6956], ["O", 0.6223, 0.0242, 0.5647], ["Dy", 0.7746, 0.9067, 0.4986], ["O", 0.4689, 0.4757, 0.6056], ["Dy", 0.5358, 0.798, 0.881], ["O", 0.9135, 0.9187, 0.3688], ["O", 0.5327, 0.2322, 0.6211], ["O", 0.696, 0.3771, 0.1628], ["O", 0.4052, 0.4817, 0.8715], ["O", 0.3463, 0.7337, 0.9219], ["Dy", 0.48, 0.1324, 0.7834], ["Dy", 0.5022, 0.1036, 0.2822], ["Ta", 0.6573, 0.1824, 0.518], ["Dy", 0.3936, 0.6024, 0.0533], ["O", 0.4832, 0.5295, 0.2217], ["Dy", 0.0564, 0.314, 0.4277], ["O", 0.7333, 0.7523, 0.5936], ["O", 0.8246, 0.5875, 0.9232], ["O", 0.5756, 0.2773, 0.3964], ["O", 0.9558, 0.7565, 0.0595], ["Dy", 0.3804, 0.3116, 0.5405], ["O", 0.9878, 0.1107, 0.827], ["Dy", 0.6156, 0.6199, 0.5221], ["N", 0.1774, 0.8883, 0.1152]]}, "structure_after_r2scan": {"lattice_angstrom": [[11.229, -0.138, 0.116], [-0.138, 11.287, -0.271], [0.116, -0.271, 11.447]], "sites_fractional": [["O", 0.7326, 0.0817, 0.3828], ["Ta", 0.0021, 0.9573, 0.7459], ["N", 0.9046, 0.262, 0.2817], ["O", 0.1341, 0.3402, 0.8796], ["Dy", 0.1532, 0.7622, 0.9638], ["Ta", 0.8963, 0.0958, 0.3106], ["N", 0.3516, 0.0304, 0.6084], ["Dy", 0.477, 0.8852, 0.5192], ["O", 0.3495, 0.0514, 0.1637], ["O", 0.3281, 0.2832, 0.7524], ["Dy", 0.6076, 0.2363, 0.0274], ["O", 0.2159, 0.7676, 0.6936], ["O", 0.7232, 0.4974, 0.6511], ["O", 0.1857, 0.8741, 0.3461], ["O", 0.7547, 0.8131, 0.9068], ["Dy", 0.6011, 0.7244, 0.2352], ["Dy", 0.8583, 0.4777, 0.2755], ["Dy", 0.5707, 0.4289, 0.754], ["O", 0.7695, 0.6216, 0.1814], ["Dy", 0.7491, 0.9891, 0.0288], ["O", 0.9455, 0.5509, 0.6994], ["O", 0.4122, 0.7742, 0.187], ["Ta", 0.8644, 0.3994, 0.6219], ["Dy", 0.2862, 0.2714, 0.1914], ["N", 0.1201, 0.003, 0.6406], ["O", 0.8527, 0.9858, 0.6767], ["O", 0.0187, 0.3307, 0.6244], ["O", 0.909, 0.046, 0.152], ["O", 0.4847, 0.2863, 0.1846], ["Ta", 0.5821, 0.4092, 0.2658], ["Ta", 0.121, 0.5114, 0.174], ["O", 0.341, 0.2081, 0.3648], ["Dy", 0.0251, 0.8087, 0.2408], ["N", 0.991, 0.4402, 0.0941], ["N", 0.7859, 0.2415, 0.592], ["O", 0.9818, 0.7798, 0.7369], ["O", 0.0212, 0.6087, 0.2778], ["O", 0.7256, 0.8408, 0.1416], ["O", 0.6058, 0.26, 0.8382], ["Ta", 0.303, 0.8952, 0.2246], ["Dy", 0.2238, 0.0548, 0.4596], ["Dy", 0.2274, 0.0491, 0.0091], ["Dy", 0.3802, 0.6465, 0.6934], ["O", 0.8574, 0.3488, 0.7935], ["O", 0.2003, 0.2373, 0.5406], ["O", 0.4438, 0.6992, 0.5284], ["Ta", 0.7891, 0.7044, 0.0399], ["O", 0.6278, 0.8066, 0.4108], ["Dy", 0.9701, 0.467, 0.8965], ["Ta", 0.3013, 0.3527, 0.9104], ["O", 0.1368, 0.1876, 0.1001], ["O", 0.2681, 0.4333, 0.0728], ["O", 0.2027, 0.5421, 0.6204], ["O", 0.6743, 0.509, 0.3728], ["O", 0.1198, 0.596, 0.8506], ["O", 0.5867, 0.6827, 0.0276], ["O", 0.0431, 0.1158, 0.3941], ["Dy", 0.7941, 0.6826, 0.7519], ["Dy", 0.7936, 0.1623, 0.7897], ["O", 0.5808, 0.6589, 0.7536], ["O", 0.4351, 0.8531, 0.7188], ["O", 0.1972, 0.6461, 0.1085], ["Dy", 0.9545, 0.2342, 0.0881], ["O", 0.7936, 0.1815, 0.9844], ["O", 0.1681, 0.4023, 0.2911], ["O", 0.4036, 0.9665, 0.3651], ["O", 0.6218, 0.0155, 0.8705], ["Dy", 0.1307, 0.2178, 0.7161], ["Ta", 0.2778, 0.9368, 0.7244], ["O", 0.3411, 0.0346, 0.8489], ["O", 0.3648, 0.2293, 0.9885], ["O", 0.6114, 0.0799, 0.1248], ["O", 0.1353, 0.9286, 0.8647], ["O", 0.9053, 0.4404, 0.4651], ["Ta", 0.0961, 0.6384, 0.6981], ["O", 0.6189, 0.0305, 0.5809], ["Dy", 0.7793, 0.903, 0.5009], ["O", 0.4662, 0.4795, 0.6097], ["Dy", 0.5447, 0.8088, 0.8797], ["O", 0.9092, 0.9142, 0.3578], ["O", 0.5341, 0.2463, 0.6185], ["O", 0.7023, 0.3782, 0.1586], ["O", 0.4164, 0.4788, 0.8847], ["O", 0.3528, 0.7356, 0.9173], ["Dy", 0.498, 0.1058, 0.7544], ["Dy", 0.5032, 0.1116, 0.2793], ["Ta", 0.6566, 0.1831, 0.5124], ["Dy", 0.3981, 0.6104, 0.0517], ["O", 0.4937, 0.5355, 0.2171], ["Dy", 0.058, 0.3109, 0.4292], ["O", 0.7672, 0.7367, 0.5796], ["O", 0.8133, 0.5808, 0.9201], ["O", 0.5818, 0.2794, 0.3919], ["O", 0.9541, 0.7514, 0.0553], ["Dy", 0.3765, 0.3143, 0.5412], ["O", 0.986, 0.112, 0.8296], ["Dy", 0.6184, 0.6198, 0.5299], ["N", 0.1767, 0.8914, 0.1151]]}, "run_times": ["r²SCAN and HSE06 on the channel's crystal in our DFT code (8 atoms): 46 s on 16 vCPUs (Intel Xeon).", "melt, quench and vibrations of the glass with PET-MAD, 6 runs (98 atoms): 802 to 1,254 s each on 4 vCPUs (Intel Xeon).", "r²SCAN relaxation of the glass in our DFT code, 6 runs (98 atoms): 187 to 1,142 s each on 16 vCPUs (AMD EPYC, Intel Xeon).", "levels of the glass in our DFT code, once with HSE06 and twice with dielectric-dependent PBE0, 6 runs (98 atoms): 209 to 432 s each on 16 vCPUs (AMD EPYC, Intel Xeon).", "melt and quench of the insulator on the channel with PET-MAD, 10 runs (227 atoms): 581 to 1,130 s each on 16 vCPUs (AMD EPYC, Intel Xeon).", "r²SCAN relaxation of the stack in our DFT code, 10 runs (227 atoms): 309 to 1,082 s each on 16 vCPUs (AMD EPYC, Intel Xeon)."]}